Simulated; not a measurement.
{"series": "Loss of OH from Mo(OH)ₙ as a radical, in the gas", "what_changes": "the number of ligands, n", "about": "These values are gathered from the members' own records, and the series may have further members that aren't given here. A pair of members is compared in the methods that have both. The methods disagree on it if two put it in opposite orders, each by more than any stated margin, and it's otherwise too close to tell if one is within that margin. Signs are counted likewise. A percentage is null where the mean size is within the margin. Agreement between methods doesn't show that they're right.", "quantities": [{"quantity": "the reaction's enthalpy at 298 K, in kJ/mol", "methods_and_checks": ["Single points, in Gaussian bases, on PBE0-D3(BJ) structures, with shared vibrational and spin–orbit terms. CCSD(T) is in a triple-zeta basis, with MP2's correction to quadruple zeta. A member may never have been made. The check that follows covers only the members that are marked as within it. On 30 measured transition metals' bond enthalpies (nearly all to F, Cl or methyl, and none of them to Zr or Hf), ωB97M-V is off by a mean of 18 kJ/mol (4.8%), and passes the marks that were set beforehand."], "members": [{"member": "Mo(OH)6", "ωB97M-V": 199.5, "PBE0-D3(BJ)": 205.5, "r²SCAN-D4": 244.6, "ωB97M(2)": 226.0, "CCSD(T)": 216.0}, {"member": "Mo(OH)5", "ωB97M-V": 344.1, "PBE0-D3(BJ)": 346.2, "r²SCAN-D4": 372.9, "ωB97M(2)": 362.7, "CCSD(T)": 355.9}, {"member": "Mo(OH)4", "ωB97M-V": 349.8, "PBE0-D3(BJ)": 342.7, "r²SCAN-D4": 358.1, "ωB97M(2)": 354.3, "CCSD(T)": 345.9}], "agreement": {"margin": 4.0, "all methods": {"on_each_member's_sign": {"agree": 3, "disagree": 0}, "on_each_pair's_order": {"agree": 2, "disagree": 1}}, "PBE0-D3(BJ) against ωB97M-V": {"on_each_member's_sign": {"agree": 3, "disagree": 0}, "on_each_pair's_order": {"agree": 2, "disagree": 0, "too_close_to_tell": 1}, "mean_difference": 0.333, "mean_absolute_difference_as_percent_of_the_mean_size": 1.7, "mean_absolute_difference_in_changes_between_members_as_percent_of_their_mean_size": 8.7}, "r²SCAN-D4 against ωB97M-V": {"on_each_member's_sign": {"agree": 3, "disagree": 0}, "on_each_pair's_order": {"agree": 2, "disagree": 1}, "mean_difference": 27.4, "mean_absolute_difference_as_percent_of_the_mean_size": 9.2, "mean_absolute_difference_in_changes_between_members_as_percent_of_their_mean_size": 24.5}, "ωB97M(2) against ωB97M-V": {"on_each_member's_sign": {"agree": 3, "disagree": 0}, "on_each_pair's_order": {"agree": 2, "disagree": 1}, "mean_difference": 16.5, "mean_absolute_difference_as_percent_of_the_mean_size": 5.6, "mean_absolute_difference_in_changes_between_members_as_percent_of_their_mean_size": 14.6}, "CCSD(T) against ωB97M-V": {"on_each_member's_sign": {"agree": 3, "disagree": 0}, "on_each_pair's_order": {"agree": 2, "disagree": 1}, "mean_difference": 8.13, "mean_absolute_difference_as_percent_of_the_mean_size": 3.6, "mean_absolute_difference_in_changes_between_members_as_percent_of_their_mean_size": 13.6}}}, {"quantity": "the length of the bond that breaks, in Å", "methods_and_checks": ["Relaxed in PBE0-D3(BJ), in the DFT code. On 33 measured gas-phase bond lengths, PBE0-D3(BJ) is off by a mean of 0.009 Å (0.5%), and passes the marks that were set beforehand."], "members": [{"member": "Mo(OH)6", "PBE0-D3(BJ)": 1.947}, {"member": "Mo(OH)5", "PBE0-D3(BJ)": 1.904}, {"member": "Mo(OH)4", "PBE0-D3(BJ)": 1.933}]}]}